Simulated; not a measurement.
{"formula": "KBSe2", "space_group": "R-3c", "property": "relaxed structure and formation energy", "method": {"name": "r²SCAN+rVV10", "program": "dft"}, "notes": ["A learned potential took the relaxation's first steps, and DFT finished it. No distortion of lower symmetry was looked for, except any that an order of spins or orbitals brings, so the crystal may be unstable against one.", "The hull is built from a list of measured and predicted phases of these elements, in the same method. Most of those were relaxed by a learned potential and then loosely by DFT, which in a few left the potential's cell as it was.", "A label such as Se1 counts that element's sites, in the structure's order.", "The formation energy is relative to bcc K, α-rhombohedral B and trigonal Se.", "Our list of phases has no other structure of this formula, so none was compared.", "The gap in r²SCAN+rVV10 is typically 20 to 30% too narrow, by our tests."], "structure": {"cell": {"a": 16.37, "c": 8.509}, "sites": [["K", "18e", 0.4538, 0, 0.25], ["B", "18e", 0.1169, 0, 0.25], ["Se", "18e", 0.2335, 0, 0.25], ["Se", "18e", 0.8774, 0, 0.25]], "relaxed_in": "r²SCAN+rVV10", "before_relaxation": {"source": "a calculated one from the Open Quantum Materials Database", "space_group": "R-3c", "cell": {"a": 16.64, "c": 8.96}, "sites": [["K", "18e", 0.456, 0, 0.25], ["B", "18e", 0.1155, 0, 0.25], ["Se", "18e", 0.2311, 0, 0.25], ["Se", "18e", 0.8784, 0, 0.25]]}}, "values": {"formation_energy_eV_per_atom": -0.756, "energy_above_hull_meV_per_atom": 1, "cohesive_energy_eV_per_atom": 3.91, "band_gap_eV": 2.55, "gap_is_direct": false, "least_direct_gap_eV": 2.56, "density_g_per_cm3": 3.15, "volume_Å3_per_atom": 27.42, "magnetic_order": "none", "dimensions_of_bonding": 3, "is_polar": false, "nearest_neighbours_Å": {"B–Se": 1.91, "K–Se": 3.32}, "neighbours": {"K": "7 Se at 3.32 to 3.61 Å", "B": "3 Se (1 at 1.91 and 2 at 1.96 Å)", "Se1": "1 B at 1.91 Å and 5 K (2 at 3.34, 2 at 3.37 and 1 at 3.61 Å)", "Se2": "2 B at 1.96 Å (115° apart) and 2 K at 3.32 Å"}, "shortest_distances_of_other_pairs_Å": {"K–B": 3.79}, "lowest_mixture_of_other_formulas": [{"formula": "K2B2Se7", "space_group": "C2/c", "share_of_atoms": 0.376, "formation_energy_eV_per_atom": -0.607, "structure_is_from": "the Materials Project"}, {"formula": "K4B9Se9", "space_group": "Cm", "share_of_atoms": 0.347, "formation_energy_eV_per_atom": -0.659, "structure_is_from": "the Materials Project"}, {"formula": "K3BSe3", "space_group": "P2_1/c", "share_of_atoms": 0.276, "formation_energy_eV_per_atom": -1.082, "structure_is_by_analogy": true}], "energy_above_that_mixture_meV_per_atom": 1}, "notes_on_the_results": {"notes": ["Through its 3 Se, B shares corners with 2 B (B–Se–B 115°). That count leaves out K.", "The relaxed crystal is itself among the listed phases, one built by analogy with a form of KBS₂.", "No moments survive from a start with parallel spins.", "The band gap is indirect, from Γ to a point near k = (0.33, 0, 0.13). At their nearest, the two edges' k-points lie 0.18 Å⁻¹ apart. The least direct gap lies at Γ. Here k is in the reciprocal axes of the conventional cell."], "on_the_method": {"known_error": "On compounds with a large volume per atom in our tests, it missed measured formation enthalpies by 0.06 eV per atom and volumes by 1.7% on average. Its competing phases and elements may have used any of our builds. Put on one zero, their energies agreed within 0.13 meV per atom in nine of ten, but about one magnetic run in fifty ended in another state."}}, "run_times": {"relaxation_and_ground_state": ["The learned potential PET-MAD, first guess at the structure, which DFT may not use (24 atoms): 10 s on 4 vCPUs (Intel Xeon).", "r²SCAN+rVV10 single point, 2 runs (24 atoms): 6 s (3×3×3 k-mesh, spin-polarised) and 6 s (80 k-points) on 16 vCPUs (AMD EPYC).", "r²SCAN+rVV10 relaxation (24 atoms, 3×3×3 k-mesh, 6 steps): 9 s on 16 vCPUs (AMD EPYC).", "r²SCAN+rVV10 single point with band energies, 2 runs (24 atoms, 3×3×3 k-mesh): 6 s (bands at 15 k-points) and 7 s (bands at 23 k-points) on 16 vCPUs (AMD EPYC).", "Together these used 9.7 vCPU-minutes."]}}